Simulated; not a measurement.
{"material": "amorphous SiO₂/largely crystalline HfO₂ with an oxide layer of 50% Al and 50% W", "family": "dipole layers between amorphous silica and largely crystalline hafnia", "design": {"dopant": "Al", "codopant": "W", "share": 50}, "added_cations_1e14_per_cm2": {"Al": 3.63, "W": 3.63}, "method": "Learned potentials made this structure. NEP89 quenched the two films, and PET-MAD relaxed them, and then, with every mass set to 25 u, melted the middle of the stack at 5000 K, held it at 3200 K for 4.5 ps, cooled it to 1400 K in 9 ps and then to 100 K, and relaxed it. r²SCAN at 500 eV (PAW, Γ point, dipole correction) then relaxed it for up to 12 steps, towards 0.12 eV/Å. Atoms tagged 0 stayed where the potentials put them, and those tagged 2 moved as one body. The undoped stacks' and crystalline oxides' values were calculated beforehand in the DFT code, with the same PAW files. A threshold shift is the vacuum step of a blank, which is the same stack with a layer of HfO₂, less this stack's.", "check_against_measurements": "This method missed its check: for six elements, differences between mean shifts were 0.32 V off, where 0.25 was allowed and predicting no change gives 0.44. That supports a large change's direction, and not its size. The other quantities are unchecked. Measured with Al alone, in other stacks: +40 mV for each 10¹⁴/cm² (Suarez-Segovia et al., IEEE Electron Device Letters), and +0.12 V for 0.56 nm of its oxide (Zheng et al., IEEE Transactions on Electron Devices, 2022). No measured shift was compared for W.", "limits": "There is no silicon channel, gate metal or fixed charge, and the layer was put at the interface by hand. The potentials have no explicit long-range electrostatics. PET-MAD's energies favour large dipoles more than r²SCAN's do, so it probably exaggerates differences between layers. The slab's free faces can set its gap. The melt's height is fixed by an assumed volume for each oxide, which the added thickness mostly repeats.", "note": "This is one small glass. Its step scatters from glass to glass by 0.6 to 1.2 V, depending on the layer, so only the mean of many is a prediction. A state's shares are as the DFT code divides it among the atoms, and another division would give other shares.", "zero_of_the_shifts": "The blank only adds HfO₂ to HfO₂, which should shift nothing, yet its vacuum step lies 0.26 ± 0.05 V from that of the stack with no layer, for an unknown cause. So the zero of these shifts is unsure by about that much, and those from the blank were mostly more negative than the measured ones.", "threshold_shift_of_all_cells_V": {"mean": 0.095, "standard_error": 0.073, "cells": 124, "mean_from_the_stack_with_no_layer": 0.362}, "r2SCAN": {"vacuum_step_hafnia_less_silica_eV": -1.465, "slab_gap_eV": 2.945, "highest_filled_state_shares": {"Si": 0.01, "O": 0.95, "Hf": 0.03, "W": 0.0, "Al": 0.01}, "lowest_empty_state_shares": {"Si": 0.0, "O": 0.4, "Hf": 0.07, "W": 0.53, "Al": 0.0}, "threshold_shift_V": 0.844, "largest_force_left_eV_per_angstrom": 0.119, "dopants": {"Al": {"effective_coordination_number": 4.36, "oxygen_bond_angstrom": 1.813, "share_of_its_oxygens_on_Si": 0.54, "share_of_its_oxygens_on_Hf": 0.38}, "W": {"effective_coordination_number": 4.2, "oxygen_bond_angstrom": 1.816, "share_of_its_oxygens_on_Si": 0.22, "share_of_its_oxygens_on_Hf": 0.61}}, "Si_O_Si_bridges": 40, "oxygens_on_one_Si": 16, "O_O_bonds": 0}, "structure_from_the_learned_potentials": {"cell_angstrom": [10.5, 10.5, 30.0], "elements": "Si O O Si Si O O O O Si O O O Si O Si O Si O O O O Si O Si Si Si Si O O Si O O O Si Si Si Si O O O O Si O O O Si O O O O O O O O Si O O O O O O O O O Si O Si O Si O Si O O O Hf O O Hf O Hf Hf Hf O O Hf Hf O Hf O O O Hf O Hf O O O O O Hf Hf O O Hf O Hf O O O O O O Hf Hf O O Hf O O O O O Hf O Hf O O O Hf O Hf O O O Hf Hf O O Hf O O O O O O O O W O W Al O O O O O O O W Al O Al O O O O W O Al", "tags": "01111010111010101101110001110011001101001000010100111111110111100010000121221121212121122221121111212221221111211112212212112222221221121211212111111111111111111111111111", "positions_angstrom": [[6.169, 8.598, 8.648], [0.553, 0.088, 11.821], [10.164, 3.113, 9.945], [9.772, 9.933, 11.02], [7.657, 1.862, 13.041], [3.147, 6.063, 6.889], [3.586, 6.009, 10.836], [7.966, 6.501, 6.145], [5.495, 8.009, 9.995], [2.988, 4.287, 14.564], [0.151, 10.162, 16.684], [3.481, 0.656, 8.308], [7.007, 2.536, 11.727], [1.668, 5.991, 7.579], [6.17, 8.849, 12.306], [1.436, 3.488, 6.28], [1.524, 8.951, 14.416], [0.282, 1.385, 12.806], [7.749, 8.847, 8.839], [7.732, 2.628, 19.523], [5.126, 1.223, 10.327], [1.632, 7.487, 11.645], [9.06, 3.06, 6.625], [9.16, 4.525, 7.27], [2.323, 1.757, 8.496], [1.139, 3.341, 10.654], [4.509, 5.21, 11.874], [2.028, 6.262, 10.616], [2.502, 4.258, 5.267], [5.231, 5.897, 5.489], [8.747, 7.815, 9.585], [9.231, 1.893, 12.789], [0.892, 1.212, 9.018], [1.892, 6.64, 9.059], [6.328, 7.551, 11.334], [9.248, 2.834, 20.011], [6.396, 6.218, 6.633], [8.127, 2.943, 15.792], [6.425, 4.864, 7.57], [9.197, 1.808, 7.659], [7.195, 2.684, 14.415], [5.918, 7.503, 7.488], [6.14, 3.351, 6.993], [2.119, 2.193, 6.944], [5.834, 2.175, 8.063], [2.449, 2.906, 9.697], [3.899, 4.96, 5.916], [3.694, 4.825, 13.206], [10.445, 3.09, 5.685], [4.702, 3.563, 6.244], [9.215, 4.126, 15.5], [4.87, 1.637, 12.845], [1.2, 4.926, 10.969], [1.174, 2.561, 12.104], [5.791, 6.181, 12.029], [5.416, 2.345, 11.472], [4.855, 3.8, 11.15], [9.118, 0.634, 10.087], [7.493, 2.953, 6.11], [8.998, 1.619, 16.061], [7.848, 7.194, 10.805], [10.063, 8.66, 10.037], [0.449, 0.975, 14.359], [9.209, 6.753, 8.477], [0.376, 6.528, 6.658], [5.028, 0.92, 8.727], [8.847, 9.353, 12.141], [9.854, 1.72, 9.141], [5.696, 10.062, 8.227], [9.309, 6.097, 7.028], [1.32, 4.409, 7.64], [9.866, 0.366, 15.48], [7.434, 10.167, 22.916], [2.213, 9.4, 21.132], [2.181, 2.432, 24.681], [5.685, 3.803, 23.206], [5.176, 1.517, 16.638], [2.568, 4.425, 18.715], [3.936, 6.386, 24.309], [8.89, 6.443, 16.594], [2.184, 3.802, 23.208], [6.114, 8.949, 19.162], [9.184, 9.053, 23.208], [1.733, 1.209, 20.132], [5.687, 5.241, 24.732], [7.408, 0.744, 20.869], [7.405, 5.897, 20.974], [7.433, 7.641, 22.724], [0.436, 6.388, 24.309], [0.431, 7.64, 22.724], [9.184, 7.683, 24.682], [4.283, 6.68, 19.454], [1.539, 8.781, 16.552], [5.686, 10.491, 24.731], [0.557, 5.224, 20.449], [0.783, 6.872, 15.899], [9.079, 9.472, 21.118], [6.558, 7.412, 20.283], [2.181, 7.681, 24.684], [0.115, 3.365, 19.283], [2.183, 9.052, 23.21], [7.436, 6.388, 24.308], [3.929, 7.64, 22.725], [8.121, 8.167, 18.29], [0.434, 1.139, 24.306], [0.434, 10.166, 22.918], [0.356, 10.133, 20.491], [5.739, 4.677, 21.172], [3.059, 9.908, 16.692], [9.499, 1.331, 20.567], [0.43, 2.39, 22.722], [5.003, 4.282, 18.64], [9.358, 6.581, 20.462], [5.903, 2.533, 18.379], [2.674, 8.041, 19.542], [9.184, 10.491, 24.732], [3.928, 2.39, 22.723], [4.19, 5.86, 17.456], [0.436, 4.917, 22.919], [2.185, 10.49, 24.732], [2.167, 3.913, 21.089], [5.682, 2.433, 24.677], [3.775, 1.946, 19.0], [3.872, 5.003, 20.43], [2.187, 5.24, 24.733], [3.935, 1.139, 24.307], [9.182, 2.433, 24.678], [3.935, 4.916, 22.918], [5.682, 7.682, 24.68], [9.185, 3.804, 23.206], [4.842, 10.48, 14.678], [7.435, 1.139, 24.305], [3.934, 10.166, 22.918], [5.756, 9.821, 21.136], [1.578, 2.165, 17.311], [5.684, 9.054, 23.208], [3.982, 0.564, 20.67], [7.43, 2.392, 22.721], [9.174, 4.083, 21.103], [7.224, 7.798, 16.239], [9.186, 5.241, 24.732], [5.903, 9.168, 17.074], [7.435, 4.918, 22.916], [2.77, 7.398, 17.613], [5.89, 6.508, 16.787], [8.831, 9.755, 14.929], [3.618, 7.429, 13.715], [9.777, 6.249, 13.683], [2.029, 2.636, 18.861], [7.132, 3.285, 16.98], [2.496, 8.476, 12.998], [4.702, 10.278, 16.425], [7.185, 7.881, 14.373], [3.562, 9.775, 12.364], [5.61, 1.744, 20.522], [3.396, 2.767, 14.788], [7.021, 0.388, 13.269], [1.337, 4.542, 14.493], [7.782, 5.352, 18.927], [9.0, 6.554, 18.471], [4.791, 1.782, 14.783], [3.472, 5.135, 15.829], [5.232, 10.266, 12.945], [0.904, 8.92, 18.947], [0.219, 5.937, 18.524], [7.094, 0.142, 19.039], [4.113, 9.571, 19.293], [10.39, 5.547, 15.092], [2.104, 6.44, 20.674], [7.843, 9.268, 13.511]]}, "structure_after_r2SCAN": {"cell_angstrom": [10.5, 10.5, 30.0], "elements": "Si O O Si Si O O O O Si O O O Si O Si O Si O O O O Si O Si Si Si Si O O Si O O O Si Si Si Si O O O O Si O O O Si O O O O O O O O Si O O O O O O O O O Si O Si O Si O Si O O O Hf O O Hf O Hf Hf Hf O O Hf Hf O Hf O O O Hf O Hf O O O O O Hf Hf O O Hf O Hf O O O O O O Hf Hf O O Hf O O O O O Hf O Hf O O O Hf O Hf O O O Hf Hf O O Hf O O O O O O O O W O W Al O O O O O O O W Al O Al O O O O W O Al", "tags": "01111010111010101101110001110011001101001000010100111111110111100010000121221121212121122221121111212221221111211112212212112222221221121211212111111111111111111111111111", "positions_angstrom": [[6.169, 8.598, 8.648], [0.757, 0.134, 11.645], [10.205, 3.107, 9.958], [9.951, 9.929, 10.942], [7.892, 1.834, 12.873], [3.147, 6.063, 6.889], [3.681, 5.92, 10.74], [7.966, 6.501, 6.145], [5.564, 8.017, 10.034], [3.541, 4.271, 14.591], [0.492, 10.021, 16.527], [3.481, 0.656, 8.308], [7.231, 2.553, 11.593], [1.668, 5.991, 7.579], [6.376, 8.794, 12.345], [1.436, 3.488, 6.28], [1.912, 8.938, 14.365], [0.488, 1.362, 12.707], [7.749, 8.847, 8.839], [8.454, 2.484, 19.288], [5.234, 1.176, 10.319], [1.832, 7.546, 11.564], [9.06, 3.06, 6.625], [9.16, 4.525, 7.27], [2.323, 1.757, 8.496], [1.197, 3.364, 10.636], [4.665, 5.142, 11.736], [2.126, 6.251, 10.592], [2.502, 4.258, 5.267], [5.231, 5.897, 5.489], [8.808, 7.857, 9.546], [9.464, 1.94, 12.733], [0.892, 1.212, 9.018], [1.892, 6.64, 9.059], [6.459, 7.523, 11.322], [9.932, 2.748, 19.842], [6.396, 6.218, 6.633], [8.541, 2.922, 15.616], [6.425, 4.864, 7.57], [9.197, 1.808, 7.659], [7.398, 2.538, 14.355], [5.918, 7.503, 7.488], [6.14, 3.351, 6.993], [2.119, 2.193, 6.944], [5.834, 2.175, 8.063], [2.482, 2.926, 9.656], [3.899, 4.96, 5.916], [3.91, 4.695, 13.075], [10.445, 3.09, 5.685], [4.702, 3.563, 6.244], [9.628, 4.023, 15.14], [5.192, 1.662, 12.811], [1.261, 4.946, 10.967], [1.352, 2.585, 12.077], [5.934, 6.118, 11.928], [5.624, 2.334, 11.393], [5.054, 3.761, 10.982], [9.152, 0.626, 10.111], [7.493, 2.953, 6.11], [9.315, 1.546, 15.942], [7.981, 7.225, 10.803], [10.152, 8.705, 9.888], [0.643, 0.814, 14.214], [9.209, 6.753, 8.477], [0.376, 6.528, 6.658], [5.028, 0.92, 8.727], [9.213, 9.264, 12.156], [9.854, 1.72, 9.141], [5.696, 10.062, 8.227], [9.309, 6.097, 7.028], [1.32, 4.409, 7.64], [10.125, 0.238, 15.393], [8.156, 10.109, 22.761], [2.939, 9.356, 20.981], [2.902, 2.374, 24.527], [6.406, 3.745, 23.052], [5.821, 1.453, 16.685], [3.175, 4.422, 18.585], [4.658, 6.329, 24.154], [9.457, 6.287, 16.381], [2.906, 3.744, 23.054], [6.774, 8.796, 18.995], [9.905, 8.995, 23.054], [2.43, 1.164, 20.013], [6.409, 5.183, 24.578], [8.177, 0.564, 20.687], [8.131, 5.756, 20.803], [8.155, 7.583, 22.57], [1.158, 6.33, 24.154], [1.153, 7.582, 22.57], [9.906, 7.625, 24.528], [4.981, 6.727, 19.34], [2.042, 8.764, 16.502], [6.408, 10.434, 24.577], [1.269, 5.171, 20.198], [1.32, 6.839, 15.796], [9.808, 9.406, 20.983], [7.32, 7.267, 20.094], [2.903, 7.624, 24.53], [0.798, 3.267, 19.111], [2.905, 8.994, 23.056], [8.158, 6.33, 24.154], [4.651, 7.582, 22.571], [8.855, 8.057, 18.09], [1.156, 1.081, 24.152], [1.156, 10.108, 22.764], [1.073, 10.097, 20.37], [6.433, 4.572, 20.999], [3.572, 9.887, 16.577], [10.221, 1.268, 20.439], [1.152, 2.332, 22.568], [5.616, 4.331, 18.504], [10.065, 6.481, 20.248], [6.536, 2.569, 18.293], [3.377, 8.038, 19.378], [9.906, 10.433, 24.578], [4.649, 2.332, 22.568], [4.872, 5.914, 17.302], [1.158, 4.859, 22.765], [2.907, 10.432, 24.578], [2.875, 3.88, 20.933], [6.403, 2.375, 24.523], [4.481, 2.025, 19.003], [4.562, 4.998, 20.266], [2.909, 5.182, 24.579], [4.656, 1.081, 24.152], [9.903, 2.375, 24.524], [4.656, 4.858, 22.764], [6.404, 7.624, 24.526], [9.906, 3.746, 23.052], [5.39, 10.535, 14.658], [8.157, 1.081, 24.151], [4.655, 10.108, 22.764], [6.443, 9.663, 20.983], [2.339, 2.058, 17.215], [6.405, 8.996, 23.053], [4.709, 0.496, 20.546], [8.152, 2.334, 22.567], [9.858, 3.993, 20.932], [7.899, 7.866, 16.037], [9.907, 5.184, 24.578], [6.51, 9.154, 16.931], [8.157, 4.861, 22.762], [3.404, 7.389, 17.473], [6.599, 6.599, 16.828], [8.973, 9.651, 14.942], [3.924, 7.366, 13.49], [10.549, 6.135, 13.52], [2.718, 2.602, 18.765], [7.622, 3.389, 16.819], [2.786, 8.47, 12.897], [5.242, 10.256, 16.394], [7.642, 7.654, 14.197], [3.829, 9.824, 12.34], [6.384, 1.578, 20.333], [4.149, 2.85, 14.946], [7.342, 0.334, 13.032], [1.884, 4.368, 14.737], [8.464, 5.174, 18.78], [9.627, 6.418, 18.275], [5.526, 1.842, 14.808], [4.161, 5.321, 15.624], [5.492, 10.309, 12.899], [1.591, 8.934, 18.777], [0.854, 5.819, 18.265], [7.944, -0.152, 18.936], [4.805, 9.599, 19.098], [10.917, 5.48, 15.033], [2.759, 6.418, 20.464], [8.05, 9.165, 13.378]]}, "run_times": ["melt and quench of 2 cells with the learned potential PET-MAD, 64 runs (170 atoms): 2,884 to 5,459 s each on 4 vCPUs (AMD EPYC).", "r²SCAN relaxation, 127 runs (170 atoms): 126 to 1,342 s each on 16 vCPUs (AMD EPYC, Intel Xeon).", "HSE06 single point, 4 runs (170 atoms): 478 to 1,537 s each on 16 vCPUs (AMD EPYC, Intel Xeon)."]}